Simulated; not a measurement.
{"material": "amorphous SiO₂/largely crystalline HfO₂ with an oxide layer of 50% Ba and 50% Te", "family": "dipole layers between amorphous silica and largely crystalline hafnia", "design": {"dopant": "Te", "codopant": "Ba", "share": 50}, "added_cations_1e14_per_cm2": {"Ba": 3.63, "Te": 3.63}, "method": "Learned potentials made this structure. NEP89 quenched the two films, and PET-MAD relaxed them, and then, with every mass set to 25 u, melted the middle of the stack at 5000 K, held it at 3200 K for 4.5 ps, cooled it to 1400 K in 9 ps and then to 100 K, and relaxed it. r²SCAN at 500 eV (PAW, Γ point, dipole correction) then relaxed it for up to 12 steps, towards 0.12 eV/Å. Atoms tagged 0 stayed where the potentials put them, and those tagged 2 moved as one body. The undoped stacks' and crystalline oxides' values were calculated beforehand in the DFT code, with the same PAW files. A threshold shift is the vacuum step of a blank, which is the same stack with a layer of HfO₂, less this stack's.", "check_against_measurements": "This method missed its check: for six elements, differences between mean shifts were 0.32 V off, where 0.25 was allowed and predicting no change gives 0.44. That supports a large change's direction, and not its size. The other quantities are unchecked. No measured shift was compared for Ba. No measured shift was compared for Te.", "limits": "There is no silicon channel, gate metal or fixed charge, and the layer was put at the interface by hand. The potentials have no explicit long-range electrostatics. PET-MAD's energies favour large dipoles more than r²SCAN's do, so it probably exaggerates differences between layers. The slab's free faces can set its gap. The melt's height is fixed by an assumed volume for each oxide, which the added thickness mostly repeats.", "note": "This is one small glass. Its step scatters from glass to glass by 0.6 to 1.2 V, depending on the layer, so only the mean of many is a prediction. A state's shares are as the DFT code divides it among the atoms, and another division would give other shares.", "zero_of_the_shifts": "The blank only adds HfO₂ to HfO₂, which should shift nothing, yet its vacuum step lies 0.26 ± 0.05 V from that of the stack with no layer, for an unknown cause. So the zero of these shifts is unsure by about that much, and those from the blank were mostly more negative than the measured ones.", "threshold_shift_of_all_cells_V": {"mean": -1.042, "standard_error": 0.08, "cells": 127, "mean_from_the_stack_with_no_layer": -0.766}, "r2SCAN": {"vacuum_step_hafnia_less_silica_eV": -0.759, "slab_gap_eV": 3.697, "highest_filled_state_shares": {"Si": 0.03, "O": 0.89, "Hf": 0.01, "Te": 0.05, "Ba": 0.01}, "lowest_empty_state_shares": {"Si": 0.01, "O": 0.46, "Hf": 0.2, "Te": 0.31, "Ba": 0.02}, "threshold_shift_V": -0.508, "largest_force_left_eV_per_angstrom": 0.075, "dopants": {"Ba": {"effective_coordination_number": 6.73, "oxygen_bond_angstrom": 2.742, "share_of_its_oxygens_on_Si": 0.29, "share_of_its_oxygens_on_Hf": 0.71}, "Te": {"effective_coordination_number": 3.53, "oxygen_bond_angstrom": 1.954, "share_of_its_oxygens_on_Si": 0.36, "share_of_its_oxygens_on_Hf": 0.5}}, "Si_O_Si_bridges": 43, "oxygens_on_one_Si": 10, "O_O_bonds": 0}, "structure_from_the_learned_potentials": {"cell_angstrom": [10.5, 10.5, 30.0], "elements": "Si O Si O O O O O O Si O O Si O O O Si O O O Si O O O Si O O O O O Si O Si Si Si Si Si Si O O O O O Si Si O O O Si O O Si O Si Si O O Si O Si O O O O Si O O O O O Si O O O O Hf O O O O Hf O O Hf O Hf Hf O O O O O Hf O Hf O Hf O Hf Hf Hf O Hf O Hf O Hf O Hf O O Hf O O Hf O Hf O O O O O O Hf Hf Hf Hf O O O O Hf O O O O O O O O O Hf O O O Te O O Te O O Ba O O O O Ba O Ba O O Te Ba Te", "tags": "11010110011110111000000011111010111100011100100100101001100110111001000112222112122212121111211211121212221122211211221112111221122222221111221211111111111111111111", "positions_angstrom": [[0.031, 6.347, 12.577], [8.287, 2.37, 13.23], [9.562, 9.841, 6.543], [2.774, 9.642, 12.933], [8.583, 8.67, 5.935], [1.579, 3.629, 12.362], [5.69, 0.971, 11.643], [3.155, 3.699, 8.099], [9.185, 4.072, 5.839], [2.567, 6.644, 10.908], [4.878, 7.923, 9.119], [1.423, 1.063, 11.659], [6.455, 7.988, 9.54], [2.905, 9.26, 7.831], [2.398, 8.008, 10.047], [5.88, 3.151, 10.059], [3.522, 8.834, 9.229], [1.441, 1.63, 7.534], [7.373, 2.01, 6.018], [2.531, 6.176, 7.548], [7.741, 3.559, 6.47], [5.068, 5.57, 7.828], [2.299, 7.861, 5.608], [6.284, 1.317, 8.29], [5.328, 10.022, 11.082], [1.368, 2.906, 9.841], [6.638, 9.435, 10.304], [3.623, 2.541, 11.248], [8.37, 6.446, 15.863], [8.574, 0.166, 7.56], [7.124, 5.986, 14.882], [7.752, 3.458, 8.125], [3.814, 8.386, 13.029], [7.113, 2.433, 9.217], [5.216, 2.512, 11.363], [7.339, 3.596, 13.08], [7.122, 0.737, 7.033], [2.515, 6.272, 5.931], [0.587, 4.054, 7.554], [5.153, 8.999, 12.333], [5.719, 3.237, 12.74], [3.337, 5.554, 9.976], [2.121, 0.061, 5.63], [1.067, 1.28, 5.965], [7.655, 6.298, 11.93], [4.037, 5.784, 5.454], [10.129, 0.573, 5.631], [4.016, 10.1, 10.133], [3.575, 5.255, 8.383], [0.416, 9.106, 7.055], [7.683, 4.691, 11.926], [7.108, 8.424, 6.634], [9.182, 6.812, 11.793], [5.492, 5.781, 6.268], [1.964, 9.177, 6.505], [7.105, 6.75, 13.414], [5.906, 6.376, 15.861], [1.657, 3.068, 8.27], [7.347, 8.009, 8.194], [2.017, 2.526, 11.25], [6.837, 6.864, 10.643], [6.373, 9.893, 6.475], [3.419, 7.031, 12.241], [0.416, 7.686, 13.42], [1.767, 0.412, 13.138], [0.985, 2.749, 5.256], [1.237, 5.369, 5.383], [8.197, 1.831, 10.168], [6.233, 7.219, 6.002], [6.572, 4.59, 5.942], [0.334, 4.105, 5.953], [7.111, 4.386, 14.525], [0.374, 10.3, 13.673], [2.337, 8.218, 22.924], [0.574, 3.285, 24.739], [4.086, 7.104, 23.21], [5.832, 5.698, 22.724], [10.354, 9.442, 20.21], [7.629, 1.724, 21.185], [7.59, 0.478, 24.675], [6.071, 0.365, 20.61], [4.082, 3.289, 24.737], [0.581, 0.476, 24.681], [4.08, 1.854, 23.212], [2.355, 1.621, 14.044], [0.586, 7.102, 23.217], [8.931, 8.065, 20.017], [7.578, 3.288, 24.734], [9.063, 1.618, 18.911], [1.062, 5.555, 18.442], [5.938, 3.484, 17.331], [0.684, 7.028, 16.102], [9.329, 4.437, 24.312], [6.495, 4.318, 20.031], [5.678, 6.104, 20.441], [2.325, 0.441, 22.727], [9.311, 0.6, 20.637], [3.084, 2.49, 18.518], [2.672, 0.686, 17.595], [2.328, 4.436, 24.312], [2.698, 9.003, 20.577], [5.83, 2.969, 22.917], [10.046, 5.715, 17.215], [4.079, 5.728, 24.678], [0.576, 1.851, 23.21], [4.093, 8.537, 24.738], [7.726, 2.501, 17.634], [0.529, 6.934, 21.037], [5.831, 4.438, 24.306], [7.586, 8.537, 24.736], [5.837, 8.221, 22.915], [5.049, 3.261, 19.105], [0.455, 1.708, 21.121], [9.329, 5.697, 22.731], [2.104, 5.893, 20.237], [7.563, 6.918, 21.051], [9.339, 9.69, 24.308], [9.34, 8.219, 22.923], [4.249, 2.051, 20.964], [3.319, 9.358, 16.778], [2.016, 4.279, 15.174], [0.591, 8.534, 24.744], [4.02, 5.034, 19.498], [7.134, 7.52, 17.278], [2.299, 2.219, 20.417], [7.582, 1.853, 23.206], [5.839, 9.686, 24.307], [0.933, 0.784, 16.705], [4.518, 9.643, 20.442], [5.834, 0.445, 22.724], [7.577, 5.73, 24.684], [7.586, 7.104, 23.211], [4.083, 0.478, 24.68], [2.327, 2.965, 22.927], [9.335, 0.444, 22.72], [2.323, 5.693, 22.728], [1.535, 4.008, 20.505], [8.274, 8.942, 18.195], [3.892, 7.056, 21.14], [2.22, 0.231, 19.504], [0.58, 5.726, 24.689], [2.338, 9.687, 24.312], [2.466, 7.772, 19.157], [9.328, 2.972, 22.918], [4.366, 1.112, 16.489], [0.774, 8.651, 15.014], [9.038, 3.964, 17.394], [4.016, 8.058, 14.593], [9.634, 10.431, 17.288], [5.93, 7.017, 18.698], [8.353, 1.046, 16.399], [4.441, 3.277, 15.106], [7.707, 9.67, 20.611], [8.879, 6.57, 18.562], [6.221, 1.518, 18.962], [1.133, 6.127, 11.412], [8.847, 0.354, 11.879], [10.304, 5.092, 13.578], [9.24, 4.335, 20.496], [6.103, 9.123, 16.552], [9.554, 9.204, 15.695], [4.72, 9.87, 15.554], [3.331, 6.646, 16.998], [0.798, 3.397, 14.103]]}, "structure_after_r2SCAN": {"cell_angstrom": [10.5, 10.5, 30.0], "elements": "Si O Si O O O O O O Si O O Si O O O Si O O O Si O O O Si O O O O O Si O Si Si Si Si Si Si O O O O O Si Si O O O Si O O Si O Si Si O O Si O Si O O O O Si O O O O O Si O O O O Hf O O O O Hf O O Hf O Hf Hf O O O O O Hf O Hf O Hf O Hf Hf Hf O Hf O Hf O Hf O Hf O O Hf O O Hf O Hf O O O O O O Hf Hf Hf Hf O O O O Hf O O O O O O O O O Hf O O O Te O O Te O O Ba O O O O Ba O Ba O O Te Ba Te", "tags": "11010110011110111000000011111010111100011100100100101001100110111001000112222112122212121111211211121212221122211211221112111221122222221111221211111111111111111111", "positions_angstrom": [[-0.04, 6.442, 12.531], [8.184, 2.405, 13.284], [9.562, 9.841, 6.543], [2.652, 9.691, 12.842], [8.583, 8.67, 5.935], [1.628, 3.719, 12.36], [5.689, 0.995, 11.62], [3.155, 3.699, 8.099], [9.185, 4.072, 5.839], [2.528, 6.68, 10.896], [4.865, 7.94, 9.088], [1.326, 1.16, 11.663], [6.434, 7.994, 9.528], [2.905, 9.26, 7.831], [2.384, 8.038, 10.028], [5.861, 3.163, 10.035], [3.52, 8.853, 9.229], [1.441, 1.63, 7.534], [7.373, 2.01, 6.018], [2.531, 6.176, 7.548], [7.741, 3.559, 6.47], [5.068, 5.57, 7.828], [2.299, 7.861, 5.608], [6.284, 1.317, 8.29], [5.303, 10.038, 11.093], [1.344, 2.972, 9.837], [6.614, 9.417, 10.333], [3.592, 2.522, 11.192], [8.162, 6.58, 15.808], [8.574, 0.166, 7.56], [6.949, 6.072, 14.828], [7.752, 3.458, 8.125], [3.704, 8.457, 13.03], [7.105, 2.438, 9.221], [5.184, 2.524, 11.335], [7.25, 3.634, 13.088], [7.122, 0.737, 7.033], [2.515, 6.272, 5.931], [0.587, 4.054, 7.554], [5.068, 9.056, 12.358], [5.644, 3.274, 12.706], [3.311, 5.581, 9.972], [2.121, 0.061, 5.63], [1.067, 1.28, 5.965], [7.583, 6.302, 11.894], [4.037, 5.784, 5.454], [10.129, 0.573, 5.631], [4.015, 10.126, 10.111], [3.575, 5.255, 8.383], [0.416, 9.106, 7.055], [7.642, 4.699, 11.925], [7.108, 8.424, 6.634], [9.094, 6.853, 11.755], [5.492, 5.781, 6.268], [1.964, 9.177, 6.505], [6.978, 6.792, 13.34], [5.703, 6.46, 15.767], [1.657, 3.068, 8.27], [7.347, 8.009, 8.194], [1.989, 2.584, 11.248], [6.775, 6.827, 10.589], [6.373, 9.893, 6.475], [3.357, 7.077, 12.242], [0.296, 7.793, 13.371], [1.685, 0.474, 13.123], [0.985, 2.749, 5.256], [1.237, 5.369, 5.383], [8.18, 1.845, 10.182], [6.233, 7.219, 6.002], [6.572, 4.59, 5.942], [0.334, 4.105, 5.953], [6.984, 4.464, 14.505], [0.282, 10.388, 13.66], [1.97, 8.398, 22.857], [0.207, 3.465, 24.672], [3.719, 7.284, 23.144], [5.464, 5.878, 22.658], [10.038, 9.611, 20.207], [7.282, 1.886, 21.12], [7.223, 0.658, 24.609], [5.73, 0.524, 20.545], [3.715, 3.469, 24.671], [0.213, 0.656, 24.615], [3.713, 2.033, 23.146], [2.309, 1.654, 14.034], [0.219, 7.282, 23.151], [8.641, 8.211, 19.979], [7.211, 3.467, 24.668], [8.747, 1.768, 18.845], [0.767, 5.706, 18.391], [5.675, 3.673, 17.302], [0.428, 7.098, 16.023], [8.961, 4.617, 24.246], [6.14, 4.498, 20.035], [5.338, 6.286, 20.388], [1.957, 0.621, 22.661], [8.97, 0.769, 20.577], [2.783, 2.674, 18.454], [2.389, 0.886, 17.512], [1.961, 4.616, 24.246], [2.317, 9.188, 20.489], [5.463, 3.149, 22.851], [9.754, 5.839, 17.181], [3.711, 5.908, 24.612], [0.209, 2.031, 23.144], [3.725, 8.716, 24.672], [7.44, 2.611, 17.564], [0.153, 7.086, 20.955], [5.464, 4.618, 24.24], [7.218, 8.717, 24.67], [5.469, 8.401, 22.849], [4.741, 3.439, 19.051], [0.099, 1.895, 21.05], [8.962, 5.877, 22.665], [1.781, 6.057, 20.184], [7.212, 7.107, 20.986], [8.972, 9.869, 24.242], [8.972, 8.399, 22.857], [3.9, 2.236, 20.906], [3.067, 9.55, 16.737], [1.919, 4.392, 15.129], [0.224, 8.714, 24.678], [3.695, 5.234, 19.412], [6.869, 7.636, 17.224], [1.96, 2.382, 20.34], [7.214, 2.033, 23.14], [5.472, 9.866, 24.241], [0.655, 0.971, 16.606], [4.138, 9.852, 20.364], [5.466, 0.624, 22.658], [7.21, 5.91, 24.618], [7.219, 7.284, 23.145], [3.716, 0.658, 24.614], [1.96, 3.145, 22.86], [8.967, 0.624, 22.654], [1.955, 5.873, 22.662], [1.21, 4.172, 20.431], [8.076, 9.062, 18.089], [3.534, 7.239, 21.071], [1.862, 0.416, 19.389], [0.213, 5.906, 24.623], [1.97, 9.867, 24.246], [2.105, 7.95, 19.082], [8.961, 3.151, 22.852], [4.166, 1.278, 16.478], [0.585, 8.734, 14.998], [8.75, 4.088, 17.338], [3.832, 8.182, 14.602], [9.382, 10.557, 17.192], [5.63, 7.161, 18.618], [8.068, 1.138, 16.335], [4.321, 3.436, 15.047], [7.367, 9.832, 20.482], [8.575, 6.692, 18.524], [5.904, 1.694, 18.909], [1.069, 6.208, 11.375], [8.75, 0.377, 11.957], [10.26, 5.17, 13.521], [8.91, 4.499, 20.437], [5.839, 9.249, 16.551], [9.358, 9.329, 15.613], [4.49, 10.047, 15.555], [3.098, 6.792, 16.978], [0.734, 3.512, 14.043]]}, "run_times": ["melt and quench of 2 cells with the learned potential PET-MAD, 64 runs (164 atoms): 2,436 to 5,922 s each on 4 vCPUs (AMD EPYC, Intel Xeon).", "r²SCAN relaxation, 127 runs (164 atoms): 134 to 1,048 s each on 16 vCPUs (AMD EPYC, Intel Xeon).", "HSE06 single point, 4 runs (164 atoms): 400 to 877 s each on 16 vCPUs (AMD EPYC, Intel Xeon)."]}